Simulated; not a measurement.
{"formula": "GdNi", "space_group": "Cmcm", "property": "relaxed structure and ground state", "method": {"name": "optB86b-vdW", "program": "VASP 6.6.1", "in_general": "The crystal is relaxed with density functional theory in VASP, a plane-wave PAW code, using optB86b-vdW, a nonlocal van der Waals functional, with spin. DFT starts from a learned potential's guess (PET-MAD or PET-OMat) where that lies near the starting structure, and from the starting structure too where the guess goes far. A few collinear magnetic orders are tried wherever a moment survives, and the relaxation keeps the starting symmetry unless such an order lowers it. All this is at 0 K, for perfectly ordered crystals, without zero-point energy, spin–orbit coupling or a Hubbard U. VASP gives the energies, forces and stresses, and our own optimiser moves the atoms and the cell, with the stress corrected for the finite cutoff."}, "structure": {"cell": {"a": 3.71, "b": 10.249, "c": 4.2}, "sites": [["Gd", "4c", 0, 0.1385, 0.25], ["Ni", "4c", 0, 0.4255, 0.25]], "relaxed_in": "optB86b-vdW", "starting_structure": "a measured one from the Crystallography Open Database", "before_relaxation": {"space_group": "Cmcm", "cell": {"a": 3.778, "b": 10.365, "c": 4.221}, "sites": [["Gd", "4c", 0, 0.14, 0.25], ["Ni", "4c", 0, 0.428, 0.25]]}}, "values": {"volume_Å3_per_atom": 19.97, "density_g_per_cm3": 8.98, "formation_energy_eV_per_atom": -0.434, "band_gap_eV": 0.0, "magnetic_order": "antiferromagnetic", "net_spin_moment_μB_per_formula_unit": 0.0, "largest_atomic_spin_moment_μB": 6.97}, "measured": ["Measured at an unlisted temperature: a = 3.778 Å, b = 10.365 Å and c = 4.221 Å (Blanco et al., Journal of Physics: Condensed Matter 4, 8233, 1992; COD 1539780). The relaxed volume is 3.4% smaller. In the measured cell, the relaxed fractional coordinates put every atom within 0.03 Å of its measured place."], "notes_on_the_results": {"notes": ["Relaxed GdNi: space group Cmcm, 4 atoms in the primitive cell, 19.97 Å³ per atom, 8.98 g/cm³", "Neighbours: Gd has 7 Ni (2 at 2.87, 4 at 2.88 and 1 at 2.94 Å) and 8 Gd (2 at 3.53, 4 at 3.62 and 2 at 3.71 Å). Ni has 2 Ni at 2.60 Å (108° apart) and 7 Gd (2 at 2.87, 4 at 2.88 and 1 at 2.94 Å).", "Formation energy: −0.434 eV per atom, from hcp Gd (space group P6_3/mmc, antiferromagnetic in optB86b-vdW, unlike the real metal) and ferromagnetic fcc Ni (space group Fm-3m).", "Magnetism: undecided, since the lowest states are too close to rank with confidence. One has a net moment of 7.2 μB per formula unit, and the results here are for another, which is antiferromagnetic, with no net moment. Spins are opposed in all of the Gd–Gd pairs at 3.53 Å and in half at 3.62 Å. The spins form (110) layers 1.0 to 2.5 Å apart, two up and two down. The moments within atomic spheres, whose radii are about 0.4 of each atom's shortest bond and so grow with it, are Gd ±6.97 μB.", "This is the lowest state found from nine collinear starts. On the structure relaxed from parallel spins, rougher runs with fewer k-points give the states these energies in meV per Gd, by the share of Gd–Gd pairs that are opposed: this order (all at 3.52 Å, half at 3.60 Å and all at 3.72 Å), −4.5; half at 3.52 Å, half at 3.60 Å and all at 3.72 Å, −2.2; parallel, 0; none at 3.52 Å, all at 3.60 Å and none at 3.72 Å, 0.0. With each relaxed and with the full k-points, this state lies 3.5 meV per Gd below parallel spins. The list leaves out further states, from +0.4 up.", "Band gap (optB86b-vdW): none, so it is a metal. The density of states at the Fermi level, averaged over about 0.1 eV, is 0.74 per eV per atom."]}, "run_times": {"this_calculation": ["VASP, optB86b-vdW single point, 13 runs (spin-polarised): from 39 s (4 atoms, 75 k-points, light settings) to 34 min (8 atoms, 720 k-points) on 16 vCPUs, summing to 1.7 h.", "The learned potential PET-OMat, finite-difference Hessian to precondition DFT's relaxation, 3 runs: from 7 s (4 atoms) to 8 s (8 atoms) on 4 vCPUs (Intel Xeon), summing to 22 s.", "VASP, optB86b-vdW relaxation, 3 runs (spin-polarised): from 10 min (4 atoms, 240 k-points, 4 steps) to 1.9 h (8 atoms, 720 k-points, 4 steps) on 16 vCPUs, summing to 2.5 h.", "VASP, optB86b-vdW single point with band energies (8 atoms, 720 k-points, bands at 216 k-points, spin-polarised): 70 min on 16 vCPUs (AMD EPYC).", "Together these used 86 vCPU-hours."]}}